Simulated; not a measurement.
{"formula": "Ni11Ge2Se4", "space_group": "P4mm", "property": "orbital make-up of the electronic states", "method": {"name": "r²SCAN+rVV10, with Löwdin's projections of the states", "program": "our DFT code", "known_error": "In our tests on 61 crystals, our DFT code and VASP agreed within 0.05 eV on a centre and 1 point on a share nine times in ten, but another choice of orbitals often changes a share by 10 to 60% of itself, and typically moves a centre by 0.1 eV, or by 0.3 for an early metal's d and 0.7 for a metal's p."}, "notes": ["Our DFT code projects the states on free atoms' orbitals, made orthogonal by Löwdin's method, and our own script averages over energy, so counts and shares are approximate.", "A shell's centre is the mean energy of the middle 80% of its filled states, over all its element's atoms, and its marks are the means around their 10% and 90% points. Its count includes its share of the bonds, so a formally empty shell has one too.", "Energies are from the Fermi level, and states are counted down to −12 eV, or −17 for Ge 4s, Ge 4p and Se 4p. A shell may have gaps between its marks, so its centre is a mean and needn't be a level. Weight in a distant band can pull a mark far out, and the centre too.", "Densities of states are of both spins, and are converged to about 5%, except beside narrow peaks and in dips. Those at the Fermi level are averaged over about 0.1 eV, so beside a steep edge they take in its tail.", "The rest of the states lies in shells that aren't named, such as most elements' outer s, or in no orbital, as between the atoms. Most metals' empty p shells aren't projected on, so their neighbours' counts and shares take in part of that weight.", "These states are calculated without spin–orbit coupling, which would split Se 4p."], "caution": "The crystal's structure or ground state is in some doubt; see the notes after the results.", "values": {"filled_shells": {"Ni 3d": {"electrons_per_atom": 8.9, "centre_eV": -2.22, "lower_mark_eV": -4.4, "upper_mark_eV": -0.9}, "Ge 4s": {"electrons_per_atom": 1.5, "centre_eV": -10.31, "lower_mark_eV": -11.8, "upper_mark_eV": -4.4}, "Ge 4p": {"electrons_per_atom": 3.1, "centre_eV": -5.16, "lower_mark_eV": -7.3, "upper_mark_eV": -2.5}, "Se 4p": {"electrons_per_atom": 4.5, "centre_eV": -4.73, "lower_mark_eV": -7.0, "upper_mark_eV": -1.4}}, "states_at_the_fermi_level_per_eV_per_atom": 0.45, "mean_states_per_eV_per_atom_in_ranges_from_the_fermi_level": {"−1.5 to 0 eV": 1.31, "−0.3 to 0 eV": 0.52, "0 to 0.3 eV": 0.64, "0 to 1.5 eV": 0.51}, "shares_at_the_fermi_level_percent": {"Ni 3d": 72, "Se 4p": 19, "Ge 4p": 4, "the rest": 4}, "states_at_the_fermi_level_per_eV_per_atom_of_its_element": {"Ni 3d": 0.5, "Ge 4s": 0.01, "Ge 4p": 0.16, "Se 4p": 0.36}}, "structure": {"cell": {"a": 3.572, "c": 18.1}, "sites": [["Ni", "1a", 0, 0, 0], ["Ni", "1a", 0, 0, 0.302], ["Ni", "1b", 0.5, 0.5, 0.5043], ["Ni", "2c", 0.5, 0, 0.0956], ["Ni", "2c", 0.5, 0, 0.4084], ["Ni", "2c", 0.5, 0, 0.5996], ["Ni", "2c", 0.5, 0, 0.9046], ["Ge", "1a", 0, 0, 0.503], ["Ge", "1b", 0.5, 0.5, 1], ["Se", "1a", 0, 0, 0.1765], ["Se", "1a", 0, 0, 0.8231], ["Se", "1b", 0.5, 0.5, 0.3191], ["Se", "1b", 0.5, 0.5, 0.681]], "relaxed_in": "r²SCAN+rVV10", "starting_structure": "a calculated one from the Materials Project"}, "ground_state": {"method": "r²SCAN+rVV10", "program": "our DFT code", "energy_above_hull_meV_per_atom": 24, "magnetic_order": "ferrimagnetic", "kind_of_order_is_decided_in_this_method": false}, "notes_on_the_results": {"notes": ["Within 1.5 eV of the Fermi level the density of states, per eV and atom and averaged over about 0.1 eV, is highest (2.64) at −1.40 eV. It stays above half of that from −2.38 to −0.98 eV, which reaches beyond those 1.5 eV. Within 1.5 eV of the Fermi level it is lowest (0.15) at the upper end of that range.", "The remaining notes are on the crystal's structure and ground state.", "The magnetic order is undecided, since the lowest states are too close to rank with confidence. DFT often gives a metal weak moments that the real one lacks, so this one's may not be real."]}, "run_times": {"this_property": ["Our DFT code, r²SCAN+rVV10 single point with density of states, 2 runs (17 atoms, 1,296-point k-mesh for the density of states, spin-polarised): 7.0 min (300 k-points) and 14 min (675 k-points) on 16 vCPUs (Intel Xeon)."]}}